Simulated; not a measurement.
{"formula": "RbCoF3", "space_group": "Pm-3m", "property": "magnetic ground state among collinear orders", "method": {"name": "r²SCAN+U (U = 2.3 eV on Co)", "program": "dft", "known_error": "On oxides and halides with a U in our tests, it told rightly whether a magnet has a net moment or is an antiferromagnet in 158 of 184, missed measured ordered moments by 0.3 μB on average, and gave an order to 10 of 11 that really have none. Its competing phases and elements may have used one too. Put on one zero, their energies agreed within 0.13 meV per atom in nine of ten, but about one magnetic run in fifty ended in another state."}, "notes": ["The moments are spins alone, and a site's is that within a sphere whose radius is about 0.4 of its atom's shortest bond.", "In our tests on five chlorides and bromides, the gap in r²SCAN with a U was up to 1.5 eV too narrow. We have tested no fluoride, whose gap may be several eV too narrow."], "caution": "Some of these results are doubtful; see the notes after them.", "values": {"magnetic_order": "antiferromagnetic", "kind_of_order_is_decided_in_this_method": true, "net_moment_μB_per_formula_unit": 0.0, "site_moments_μB": {"Co": [2.64, -2.64]}, "list_of_orders": [{"order": "the ground state's order (spins opposed in all of the Co–Co pairs at 4.13 Å)", "energy_meV_per_magnetic_atom": -44}, {"order": "spins opposed in 2/3 of the Co–Co pairs at 4.13 Å", "energy_meV_per_magnetic_atom": -30}, {"order": "spins opposed in 1/3 of the Co–Co pairs at 4.13 Å", "energy_meV_per_magnetic_atom": -15.5}, {"order": "parallel spins", "energy_meV_per_magnetic_atom": 0}]}, "structure": {"cell": {"a": 4.123}, "sites": [["Rb", "1a", 0, 0, 0], ["Co", "1b", 0.5, 0.5, 0.5], ["F", "3c", 0, 0.5, 0.5]], "relaxed_in": "r²SCAN+U (U = 2.3 eV on Co)", "starting_structure": "a calculated one from the Materials Cloud three-dimensional crystals database, as copied in the data set Massive Atomic Diversity"}, "ground_state": {"method": "r²SCAN+U", "program": "dft", "energy_above_hull_meV_per_atom": 0}, "notes_on_the_results": {"notes": ["By their coarse meshes of k-points, the list's energies can be several meV off.", "Spins are opposed in all of the Co–Co pairs at 4.12 Å and in none at 5.83 Å. The spins form alternating (111) layers, 2.4 Å apart. The pairs that F bridges at over 140° are Co–F–Co at 4.12 Å (180°), all opposed.", "This is the lowest state found from six collinear starts. The list's distances and energies, per Co, are from rougher runs with fewer k-points, on the structure relaxed from parallel spins. With the two compared states relaxed and with the full k-points, this state lies 44 meV per Co below parallel spins. The list leaves out the state without moments, which lies at +2539.", "The electrons with a U may settle in several states, and this is the lowest that a search found in this cell. The orbitals with a U have less symmetry than the starting structure, and the atoms were free to follow. A run that starts from free atoms' orbitals, with high parallel spins, ends instead in a metal. Before DFT's relaxation, which may have begun from a structure that a learned potential had relaxed, that lies 224 meV per atom above the lowest state that a search of the orbitals finds."]}}